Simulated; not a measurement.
{"material": "amorphous SiO₂/largely crystalline HfO₂ with an oxide layer of 75% Y and 25% Sr", "family": "dipole layers between amorphous silica and largely crystalline hafnia", "design": {"dopant": "Sr", "codopant": "Y", "share": 75}, "added_cations_1e14_per_cm2": {"Sr": 1.81, "Y": 5.44}, "method": "Learned potentials made this structure. NEP89 quenched the two films, and PET-MAD relaxed them, and then, with every mass set to 25 u, melted the middle of the stack at 5000 K, held it at 3200 K for 4.5 ps, cooled it to 1400 K in 9 ps and then to 100 K, and relaxed it. r²SCAN at 500 eV (PAW, Γ point, dipole correction) then relaxed it for up to 12 steps, towards 0.12 eV/Å. Atoms tagged 0 stayed where the potentials put them, and those tagged 2 moved as one body. The undoped stacks' and crystalline oxides' values were calculated beforehand in the DFT code, with the same PAW files. A threshold shift is the vacuum step of a blank, which is the same stack with a layer of HfO₂, less this stack's.", "check_against_measurements": "This method missed its check: for six elements, differences between mean shifts were 0.32 V off, where 0.25 was allowed and predicting no change gives 0.44. That supports a large change's direction, and not its size. The other quantities are unchecked. Measured with Sr alone, in other stacks: the most negative of five caps of unknown dose (Kirsch et al., Applied Physics Letters, 2008), whose shifts were 0.25 to 0.6 V in size (Sivasubramani et al., VLSI Symposium 2007). Measured with Y alone, in other stacks: −0.14 V for 0.1 nm of its oxide, and −0.22 V for 0.7 nm (Zheng et al., IEEE Transactions on Electron Devices, 2022).", "limits": "There is no silicon channel, gate metal or fixed charge, and the layer was put at the interface by hand. The potentials have no explicit long-range electrostatics. PET-MAD's energies favour large dipoles more than r²SCAN's do, so it probably exaggerates differences between layers. The slab's free faces can set its gap. The melt's height is fixed by an assumed volume for each oxide, which the added thickness mostly repeats.", "note": "This is one small glass. Its step scatters from glass to glass by 0.6 to 1.2 V, depending on the layer, so only the mean of many is a prediction. A state's shares are as the DFT code divides it among the atoms, and another division would give other shares.", "zero_of_the_shifts": "The blank only adds HfO₂ to HfO₂, which should shift nothing, yet its vacuum step lies 0.26 ± 0.05 V from that of the stack with no layer, for an unknown cause. So the zero of these shifts is unsure by about that much, and those from the blank were mostly more negative than the measured ones.", "threshold_shift_of_all_cells_V": {"mean": -0.587, "standard_error": 0.08, "cells": 128, "mean_from_the_stack_with_no_layer": -0.322}, "r2SCAN": {"vacuum_step_hafnia_less_silica_eV": -0.749, "slab_gap_eV": 4.192, "highest_filled_state_shares": {"O": 0.95, "Si": 0.0, "Hf": 0.05, "Y": 0.0, "Sr": 0.0}, "lowest_empty_state_shares": {"O": 0.6, "Si": 0.12, "Hf": 0.03, "Y": 0.19, "Sr": 0.06}, "threshold_shift_V": -0.844, "largest_force_left_eV_per_angstrom": 0.1, "dopants": {"Sr": {"effective_coordination_number": 4.56, "oxygen_bond_angstrom": 2.528, "share_of_its_oxygens_on_Si": 0.64, "share_of_its_oxygens_on_Hf": 0.45}, "Y": {"effective_coordination_number": 4.98, "oxygen_bond_angstrom": 2.236, "share_of_its_oxygens_on_Si": 0.58, "share_of_its_oxygens_on_Hf": 0.62}}, "Si_O_Si_bridges": 38, "oxygens_on_one_Si": 20, "O_O_bonds": 0}, "structure_from_the_learned_potentials": {"cell_angstrom": [10.5, 10.5, 29.0], "elements": "O O O Si O Si O Si O O O Si Si O Si O Si O O Si O O O Si Si O O O Si Si O Si O Si O Si O Si O Si O O Si O Si O O O O Si O O O O O O O O O O Si O Si O Si O O O O O Si O O O O O Hf O Hf Hf Hf Hf O O O O Hf O O Hf O O Hf O O Hf O O Hf O O O Hf O O O O Hf O Hf Hf O O O Hf O Hf O Hf O Hf O O Hf O O O O O O O O O O Hf Hf O Hf O Hf O O Hf O Y O O O O Y O O Y O Y O Sr Y Y O O Sr O", "tags": "0001011001011100000101101101110001101010100110110100101011000011010100011111211122112121222222122211211121212212221112121112222121121121221221121111111111111111111", "positions_angstrom": [[5.747, 2.725, 7.527], [1.735, 3.892, 5.558], [0.318, 4.396, 7.704], [6.466, 2.862, 9.018], [6.294, 5.914, 7.387], [8.551, 1.389, 10.69], [2.653, 4.738, 9.052], [0.259, 4.372, 6.077], [9.318, 0.576, 5.296], [4.365, 0.292, 17.801], [5.131, 6.697, 5.291], [9.192, 8.904, 11.193], [1.075, 4.954, 9.048], [0.808, 3.457, 13.026], [8.843, 1.992, 5.956], [10.344, 5.91, 5.674], [7.461, 5.685, 8.489], [9.013, 8.357, 5.936], [1.593, 8.544, 7.66], [6.252, 7.591, 10.657], [6.5, 4.325, 5.336], [7.755, 8.083, 11.045], [0.089, 5.869, 12.403], [5.953, 2.95, 5.938], [1.205, 8.119, 9.201], [5.432, 8.741, 9.818], [3.918, 0.04, 8.523], [0.54, 4.271, 10.429], [1.056, 4.614, 11.954], [4.074, 8.921, 8.919], [9.634, 3.344, 5.467], [9.035, 6.769, 6.138], [1.346, 0.962, 8.329], [0.245, 2.836, 16.458], [8.574, 10.397, 11.359], [6.416, 5.857, 5.757], [10.42, 8.788, 10.034], [2.049, 9.017, 6.178], [7.268, 1.574, 9.642], [10.226, 0.905, 8.36], [6.68, 6.273, 9.771], [4.352, 7.884, 7.63], [3.193, 3.701, 6.286], [0.822, 6.564, 9.179], [4.379, 0.138, 16.158], [0.735, 9.336, 5.32], [2.748, 8.408, 9.802], [4.986, 4.759, 13.67], [9.304, 1.963, 7.526], [6.257, 5.078, 14.758], [8.743, 6.346, 7.711], [9.842, 10.011, 7.633], [10.179, 1.663, 15.524], [4.4, 3.028, 5.373], [5.089, 6.824, 11.536], [3.531, 5.275, 6.767], [5.406, 3.302, 10.175], [7.6, 1.712, 14.244], [7.236, 1.981, 5.621], [2.794, 10.474, 6.285], [9.833, 9.723, 6.033], [7.792, 6.409, 5.183], [0.259, 7.22, 13.284], [8.454, 2.541, 11.784], [3.943, 6.858, 6.393], [9.93, 1.305, 9.867], [7.516, 4.09, 8.806], [9.895, 8.418, 12.558], [2.828, 7.73, 5.58], [3.059, 2.506, 7.408], [2.815, 0.906, 7.638], [9.677, 4.06, 16.401], [10.255, 7.566, 17.86], [8.957, 9.244, 16.26], [2.674, 5.123, 11.922], [10.212, 7.106, 14.792], [0.482, 5.65, 23.387], [3.336, 9.453, 15.786], [9.216, 4.112, 18.562], [0.587, 1.12, 19.676], [2.233, 8.314, 22.282], [7.48, 5.651, 23.387], [9.201, 2.834, 20.173], [9.232, 0.277, 19.978], [7.482, 6.903, 21.803], [5.744, 2.79, 20.116], [9.231, 8.314, 22.285], [7.764, 5.45, 17.939], [7.479, 4.179, 21.999], [5.728, 3.063, 22.289], [0.48, 9.429, 21.999], [9.229, 4.503, 23.814], [7.482, 0.398, 23.393], [7.479, 1.652, 21.811], [7.639, 2.762, 18.124], [0.481, 0.397, 23.393], [5.736, 9.751, 23.814], [2.231, 4.501, 23.816], [3.623, 6.656, 13.226], [2.386, 0.326, 19.867], [7.484, 9.432, 21.996], [5.745, 8.163, 20.14], [7.483, 6.684, 19.678], [5.708, 4.168, 16.018], [5.726, 1.695, 23.765], [9.226, 8.11, 20.151], [2.229, 6.943, 23.754], [2.247, 3.874, 18.391], [5.731, 6.946, 23.757], [3.98, 5.65, 23.385], [4.717, 7.812, 15.723], [3.977, 4.177, 21.997], [9.229, 9.749, 23.817], [9.232, 1.693, 23.765], [0.332, 6.8, 19.655], [9.15, 5.558, 20.032], [5.861, 9.412, 18.456], [2.228, 1.691, 23.768], [9.204, 9.349, 18.443], [5.728, 4.505, 23.811], [4.024, 1.412, 19.622], [5.771, 5.656, 19.785], [1.782, 3.41, 16.304], [2.229, 3.06, 22.292], [0.48, 6.902, 21.802], [3.981, 6.903, 21.801], [2.233, 9.748, 23.812], [3.52, 5.358, 18.473], [9.233, 6.944, 23.759], [7.531, 0.125, 18.123], [2.228, 2.872, 20.1], [0.481, 1.65, 21.81], [2.201, 7.596, 20.02], [7.444, 8.04, 18.129], [9.229, 3.062, 22.291], [4.094, 6.9, 19.605], [3.978, 1.651, 21.81], [5.734, 8.314, 22.283], [0.664, 5.086, 18.654], [3.983, 0.398, 23.392], [3.985, 9.43, 21.998], [0.398, 10.309, 18.089], [7.522, 1.5, 19.728], [0.481, 4.177, 22.0], [9.234, 3.118, 13.834], [5.733, 0.286, 19.932], [1.847, 7.59, 13.296], [4.299, 1.476, 15.266], [4.556, 7.885, 17.85], [4.241, 5.108, 10.258], [3.539, 6.251, 15.236], [5.842, 9.78, 16.106], [7.926, 0.608, 15.947], [3.941, 2.797, 17.971], [5.802, 4.097, 18.276], [4.697, 8.149, 13.792], [0.947, 9.076, 15.99], [3.747, 3.559, 15.367], [8.621, 6.979, 16.295], [6.46, 6.598, 15.385], [7.589, 4.585, 14.027], [6.188, 2.643, 12.631], [0.342, 2.52, 18.098]]}, "structure_after_r2SCAN": {"cell_angstrom": [10.5, 10.5, 29.0], "elements": "O O O Si O Si O Si O O O Si Si O Si O Si O O Si O O O Si Si O O O Si Si O Si O Si O Si O Si O Si O O Si O Si O O O O Si O O O O O O O O O O Si O Si O Si O O O O O Si O O O O O Hf O Hf Hf Hf Hf O O O O Hf O O Hf O O Hf O O Hf O O Hf O O O Hf O O O O Hf O Hf Hf O O O Hf O Hf O Hf O Hf O O Hf O O O O O O O O O O Hf Hf O Hf O Hf O O Hf O Y O O O O Y O O Y O Y O Sr Y Y O O Sr O", "tags": "0001011001011100000101101101110001101010100110110100101011000011010100011111211122112121222222122211211121212212221112121112222121121121221221121111111111111111111", "positions_angstrom": [[5.747, 2.725, 7.527], [1.735, 3.892, 5.558], [0.318, 4.396, 7.704], [6.458, 2.866, 9.019], [6.294, 5.914, 7.387], [8.515, 1.41, 10.638], [2.676, 4.773, 9.045], [0.259, 4.372, 6.077], [9.318, 0.576, 5.296], [4.617, 0.726, 17.657], [5.131, 6.697, 5.291], [9.211, 8.949, 11.169], [1.095, 4.987, 9.034], [0.912, 3.519, 12.953], [8.843, 1.992, 5.956], [10.344, 5.91, 5.674], [7.461, 5.685, 8.489], [9.013, 8.357, 5.936], [1.593, 8.544, 7.66], [6.29, 7.639, 10.622], [6.5, 4.325, 5.336], [7.794, 8.103, 11.016], [0.189, 5.953, 12.473], [5.953, 2.95, 5.938], [1.222, 8.138, 9.203], [5.471, 8.78, 9.773], [3.918, 0.04, 8.523], [0.579, 4.366, 10.446], [1.163, 4.724, 11.948], [4.09, 8.93, 8.908], [9.634, 3.344, 5.467], [9.035, 6.769, 6.138], [1.346, 0.962, 8.329], [0.38, 3.406, 16.371], [8.554, 10.428, 11.331], [6.416, 5.857, 5.757], [10.441, 8.829, 10.014], [2.049, 9.017, 6.178], [7.253, 1.544, 9.564], [10.226, 0.905, 8.36], [6.697, 6.302, 9.757], [4.352, 7.884, 7.63], [3.193, 3.701, 6.286], [0.82, 6.593, 9.149], [4.646, 0.49, 16.028], [0.735, 9.336, 5.32], [2.768, 8.42, 9.795], [5.083, 5.038, 13.699], [9.304, 1.963, 7.526], [6.435, 5.376, 14.673], [8.743, 6.346, 7.711], [9.842, 10.011, 7.633], [10.215, 2.264, 15.461], [4.4, 3.028, 5.373], [5.12, 6.902, 11.496], [3.531, 5.275, 6.767], [5.409, 3.311, 10.179], [7.732, 1.939, 14.152], [7.236, 1.981, 5.621], [2.794, 10.474, 6.285], [9.833, 9.723, 6.033], [7.792, 6.409, 5.183], [0.385, 7.369, 13.26], [8.383, 2.608, 11.668], [3.943, 6.858, 6.393], [9.924, 1.316, 9.861], [7.516, 4.09, 8.806], [9.93, 8.487, 12.527], [2.828, 7.73, 5.58], [3.059, 2.506, 7.408], [2.815, 0.906, 7.638], [9.882, 4.683, 16.448], [10.491, 7.956, 17.807], [9.255, 9.589, 16.171], [2.755, 5.251, 11.915], [10.439, 7.342, 14.797], [0.713, 6.101, 23.3], [3.59, 9.818, 15.661], [9.428, 4.572, 18.544], [0.8, 1.574, 19.577], [2.464, 8.765, 22.195], [7.712, 6.102, 23.3], [9.462, 3.247, 20.104], [9.462, 0.707, 19.885], [7.714, 7.354, 21.716], [5.935, 3.225, 20.023], [9.462, 8.765, 22.198], [7.942, 5.894, 17.923], [7.711, 4.63, 21.912], [5.96, 3.514, 22.202], [0.712, 9.88, 21.912], [9.461, 4.954, 23.727], [7.714, 0.849, 23.306], [7.71, 2.103, 21.724], [7.863, 3.224, 18.1], [0.713, 0.848, 23.306], [5.967, 10.202, 23.728], [2.462, 4.952, 23.73], [3.749, 6.86, 13.206], [2.615, 0.784, 19.763], [7.715, 9.883, 21.909], [5.975, 8.621, 20.041], [7.693, 7.142, 19.616], [5.976, 4.512, 15.988], [5.957, 2.146, 23.678], [9.457, 8.558, 20.071], [2.461, 7.394, 23.668], [2.45, 4.319, 18.299], [5.962, 7.397, 23.67], [4.211, 6.101, 23.298], [4.96, 8.166, 15.595], [4.209, 4.628, 21.91], [9.46, 10.2, 23.73], [9.464, 2.144, 23.678], [0.563, 7.232, 19.612], [9.361, 6.01, 19.997], [6.101, 9.833, 18.337], [2.46, 2.142, 23.681], [9.456, 9.769, 18.359], [5.96, 4.956, 23.724], [4.249, 1.847, 19.515], [5.986, 6.111, 19.751], [1.937, 3.906, 16.195], [2.46, 3.511, 22.205], [0.712, 7.353, 21.715], [4.213, 7.354, 21.715], [2.465, 10.199, 23.725], [3.754, 5.772, 18.43], [9.465, 7.395, 23.672], [7.78, 0.556, 18.021], [2.478, 3.312, 19.99], [0.712, 2.101, 21.723], [2.432, 8.044, 19.934], [7.684, 8.475, 18.035], [9.46, 3.514, 22.204], [4.321, 7.344, 19.519], [4.209, 2.102, 21.723], [5.965, 8.765, 22.196], [0.908, 5.512, 18.682], [4.215, 0.849, 23.306], [4.217, 9.881, 21.912], [0.64, 10.735, 17.998], [7.748, 1.924, 19.643], [0.712, 4.628, 21.913], [9.286, 3.356, 13.584], [5.957, 0.722, 19.809], [1.958, 7.764, 13.158], [4.591, 1.793, 15.069], [4.801, 8.289, 17.742], [4.272, 5.141, 10.263], [3.703, 6.662, 15.239], [6.098, 10.133, 15.992], [8.257, 0.962, 15.866], [4.138, 3.237, 17.775], [6.02, 4.558, 18.234], [4.84, 8.392, 13.648], [1.252, 9.217, 16.01], [3.991, 3.822, 15.462], [8.828, 7.305, 16.265], [6.672, 6.916, 15.259], [7.702, 4.84, 13.874], [6.113, 2.649, 12.715], [0.529, 2.978, 17.993]]}, "run_times": ["melt and quench of 2 cells with the learned potential PET-MAD, 64 runs (163 atoms): 2,223 to 6,086 s each on 4 vCPUs (AMD EPYC, Intel Xeon).", "r²SCAN relaxation, 128 runs (163 atoms): 107 to 1,267 s each on 16 vCPUs (AMD EPYC, Intel Xeon).", "HSE06 single point, 4 runs (163 atoms): 440 to 743 s each on 16 vCPUs (AMD EPYC)."]}